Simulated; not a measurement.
{"formula": "Na2TlAgBr6", "space_group": "R3", "property": "effective masses", "method": {"name": "r²SCAN+rVV10 without spin–orbit coupling or phonons, as the bare bands' conductivity masses, averaged over each edge's carriers at 300 K", "program": "The DFT code and BoltzTraP2 26.3.1"}, "notes": ["A carrier's mass is the harmonic mean over directions.", "The distance to the next band is the least at one k-point, among the states within 0.1 eV of the edge.", "The remaining notes are on the crystal's structure and ground state.", "r²SCAN+rVV10 puts Cu's and Ag's filled d levels too high, so such a compound's gap is typically 1 to 2 eV too narrow, and can close."], "caution": "Some of these results are doubtful; see the notes after them.", "values": {"electron_mass_mₑ": 0.5, "electron_masses_by_direction_mₑ": {"in the ab plane": 0.56, "along c": 0.42}, "electron_density_of_states_mass_mₑ": 0.48, "effective_density_of_conduction_states_at_300_K_per_cm3": 8.3e+18, "conduction_bottom_at": "Γ", "distance_to_the_next_conduction_band_eV": 4.17, "hole_mass_mₑ": 1.7, "hole_masses_by_direction_mₑ": {"in the ab plane": 2.0, "along c": 1.3}, "hole_density_of_states_mass_mₑ": 5.3, "effective_density_of_valence_states_at_300_K_per_cm3": 3.1e+20, "valence_top_at": "Γ", "distance_to_the_next_valence_band_eV": 0.0}, "structure": {"cell": {"a": 7.198, "c": 19.263}, "sites": [["Na", "3a", 0, 0, 0], ["Na", "3a", 0, 0, 0.4949], ["Tl", "3a", 0, 0, 0.6904], ["Ag", "3a", 0, 0, 0.1958], ["Br", "9b", 0.0348, 0.6841, 0.2667], ["Br", "9b", 0.04, 0.3408, 0.7681]], "relaxed_in": "r²SCAN+rVV10", "starting_structure": "a calculated one from the Alexandria database"}, "ground_state": {"method": "r²SCAN+rVV10", "program": "dft", "energy_above_hull_meV_per_atom": 13, "magnetic_order": "none"}, "notes_on_the_results": {"notes": ["The gap of these bands, 0.73 eV, is well under HSE06's with spin–orbit coupling, 1.33, so their edges may be other states than the real ones, or have other shapes."], "on_the_method": {"known_error": "These bands' gap is far from HSE06's, which our tests don't cover, and a light band's mass can then be off by a factor of two or more."}}, "run_times": {"this_property": ["r²SCAN+rVV10 single point with band energies, 5 runs (10 atoms, 98 k-points): from 4 s (bands at 40 k-points) to 32 s (bands at 262 k-points) on 16 vCPUs, summing to 1.9 min.", "r²SCAN+rVV10 single point with band energies, 2 runs (10 atoms, 98 k-points): 12 s (bands at 1 k-point) and 14 s (bands at 3 k-points) on 4 vCPUs (Intel Xeon).", "BoltzTraP2, band interpolation and Boltzmann transport (10 atoms, 3 bands, 550 irreducible k-points): 16 s on 4 vCPUs (AMD EPYC).", "Together these used 33 vCPU-minutes."]}}